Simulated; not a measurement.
{"formula": "SrAgGaSn2", "space_group": "I-4m2", "property": "Mössbauer parameters", "of": {"nucleus": "119Sn"}, "method": {"name": "r²SCAN", "program": "dft", "known_error": "In our tests its isomer shifts missed 27 measured ones by 0.12 mm/s on average, and its splittings were typically a quarter off, and too large for tin(II)."}, "notes": ["The parameters are for atoms at rest. Velocities are for the γ ray of 23.87 keV. The splitting has the sign of eQVzz, for the excited level's tabulated quadrupole moment Q of −132 mb (Stone, IAEA, INDC(NDS)-0833, 2021).", "The isomer shift is against CaSnO₃ or SnO₂, from the density at the nucleus by a straight line that is fitted to the measured shifts of 27 sites. How well it ranks similar crystals hasn't been tested.", "Spin–orbit coupling is left out, which can move the gradients at and beside Sn. In our tests it moved some heavy elements' by next to nothing, and Bi's in Bi₂Se₃ by over half.", "The remaining notes are on the crystal's structure and ground state.", "r²SCAN puts grey tin, the reference for Sn, about 0.1 eV per atom too far below white tin, the metal (against the real difference in Mehl et al., arXiv:2010.07168). So a metal's formation energy can be about 0.1 eV too high for each Sn atom, as our fit to measured intermetallics also finds, with a wide scatter. That changes its energy above the hull only where elemental Sn is a competing phase."], "values": {"sites": {"Sn": {"isomer_shift_mm_per_s": 1.94, "quadrupole_splitting_mm_per_s": 0.97, "Vzz_1e21_V_per_m2": -11.7, "asymmetry": 0.08, "Vzz_axis": "at right angles to c"}}}, "structure": {"cell": {"a": 4.796, "c": 11.382}, "sites": [["Sr", "2a", 0, 0, 0], ["Ag", "2c", 0, 0.5, 0.25], ["Ga", "2d", 0, 0.5, 0.75], ["Sn", "4e", 0, 0, 0.3762]], "relaxed_in": "r²SCAN", "starting_structure": "a calculated one from the Alexandria database"}, "ground_state": {"method": "r²SCAN", "program": "dft", "energy_above_hull_meV_per_atom": 62, "magnetic_order": "none"}, "notes_on_the_results": {"notes": ["By Löwdin's projections, Sn's valence shell holds 1.32 s and 2.93 p electrons, of which the p orbital along the axis of Vzz holds 1.17 electrons, and the two across it 0.88 each on average. These counts move charge from anions to cations, so they compare only between sites with like neighbours, and to about 0.03 electron. In our tests such counts followed large changes of a gradient, but not always those of about 10%. In a few test crystals an s electron was worth about +3.6 mm/s of shift, and a p electron −0.4."]}, "run_times": {"this_property": ["r²SCAN single point with electric field gradients, 2 runs (5 atoms): 24 s (1,600 k-points) and 43 s (3,200 k-points) on 4 vCPUs (AMD EPYC).", "r²SCAN single point (5 atoms, 864 k-points): 27 s on 4 vCPUs (AMD EPYC).", "Together these used 6.3 vCPU-minutes."]}}